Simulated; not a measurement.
{"formula": "LaZnSn", "space_group": "P6_3/mmc", "property": "vacancy", "of": {"defect": "Zn vacancy", "charge": 0}, "method": {"name": "r²SCAN supercell, relaxed in a fixed cell", "program": "dft", "known_error": "In 25 pure metals the vacancy's energy was 0.3 eV from the measured one on average and up to 1.1 eV off; no alloy or metallic compound was checked, and of magnetic compounds only two oxides, whose O vacancies were 0.3 and 0.9 eV too high."}, "notes": ["It is in a supercell of 84 atoms that repeats every 12.1 Å.", "Its cell was run without spin, so no moment was looked for.", "In the compound the chemical potential of Zn is at most its element's, and wherever it is lower, the vacancy costs less by as much.", "The values leave out spin–orbit coupling."], "caution": "Some of these results are doubtful; see the notes after them.", "values": {"formation_energy_with_its_atom_put_in_its_element_eV": 1.11, "the_same_with_no_atom_moved_eV": 1.29, "element_as": "hcp Zn (space group P6_3/mmc)", "change_of_net_moment_muB": null}, "structure": {"cell": {"a": 4.581, "c": 17.359}, "sites": [["La", "2a", 0, 0, 0], ["La", "2b", 0, 0, 0.25], ["Zn", "4f", "1/3", "2/3", 0.1557], ["Sn", "4f", "1/3", "2/3", 0.617]], "relaxed_in": "r²SCAN", "starting_structure": "a calculated one from the Materials Project"}, "ground_state": {"method": "r²SCAN", "program": "dft", "energy_above_hull_meV_per_atom": 0, "magnetic_order": "none"}, "notes_on_the_results": {"notes": ["The energy with no atom moved is rough, since it adds the gain by relaxing as found on the relaxation's coarser k-points.", "Relaxing moves the nearest atoms: 3 Sn by 0.01 Å inwards; 3 La by 0.13 Å inwards.", "The final run's finer k-points raised the vacancy's energy by 0.11 eV, which is included. A learned potential (PET-OMat) gave DFT its first guess, and found no other low minimum by pushing the atoms around this vacancy."]}, "run_times": {"this_property": ["The learned potential PET-OMat, relaxations of a supercell with a vacancy (83 atoms, 1 defect position): 36 s on 16 vCPUs (Intel Xeon).", "r²SCAN relaxation in a fixed cell, 2 runs (18 k-points): 1.9 min (84 atoms, 4 steps) and 2.6 min (83 atoms, 5 steps) on 16 vCPUs (AMD EPYC).", "r²SCAN single point, 3 runs: from 15 s (12 atoms, 700 k-points) to 4.4 min (83 atoms, 100 k-points) on 16 vCPUs (AMD EPYC), summing to 5.9 min.", "r²SCAN single point (12 atoms, 126 k-points): 16 s on 4 vCPUs (AMD EPYC).", "Together these used 3.0 vCPU-hours.", "Its runs, timed or not, include those on the perfect crystal, but not any shared ones behind its element's energy."]}}